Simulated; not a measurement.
{"formula": "NpVF6", "space_group": "Fm-3m", "property": "Bader charges", "method": {"name": "r²SCAN+U (U = 1 eV on Np and 1 eV on V), with Bader's analysis of the density", "program": "our DFT code", "known_error": "In our tests on over 100 crystals, our DFT code's and VASP's mean charges of an element differed by 0.01 e in the median, and by about 0.3 e at most, in perchlorates, where our DFT code's match a calculation with all the electrons."}, "notes": ["A Bader charge is not an oxidation state: in a salt it's usually smaller, and in an alloy it also counts how the atoms share the space.", "Our own script averages the atoms' charges, and gives any maximum of the density on a bond between two like atoms of a non-metal or metalloid to those atoms.", "The values leave out spin–orbit coupling.", "The remaining notes are on the crystal's structure and ground state.", "The ground state's moments on neptunium are the spins alone, without the orbital moments that spin–orbit coupling brings. The real moments on neptunium, and their order, may be quite different, or they may vanish.", "In our tests on five chlorides and bromides, the gap in r²SCAN with a U was up to 1.5 eV too narrow. We have tested no fluoride, whose gap may be several eV too narrow.", "With spin–orbit coupling a gap in r²SCAN+U is usually too narrow, so it needn't be nearer the real one than the gap without.", "r²SCAN+U can choose the wrong magnetic order, or give one to a crystal that really has none."], "structure": {"cell": {"a": 8.48}, "sites": [["Np", "4a", 0, 0, 0], ["V", "4b", 0.5, 0.5, 0.5], ["F", "24e", 0.258, 0, 0]], "relaxed_in": "r²SCAN+U (U = 1 eV on Np and 1 eV on V)", "starting_structure": "a calculated one from the Alexandria database"}, "values": {"mean_charges_e": {"Np": 2.8, "V": 1.74, "F": -0.76}, "mean_basin_volumes_Å3": {"Np": 17.4, "V": 10.0, "F": 17.0}}, "ground_state": {"method": "r²SCAN+U", "program": "our DFT code", "energy_above_hull_meV_per_atom": 137, "magnetic_order": "ferromagnetic"}, "notes_on_the_results": {"notes": ["The basins leave out 15% of the cell, where the density is under 0.001 electrons per bohr³."]}, "run_times": {"this_property": ["Our DFT code, r²SCAN+U single point with Bader charges (8 atoms, 432 k-points, spin-polarised): 29 s on 4 vCPUs (Intel Xeon)."]}}